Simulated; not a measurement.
{"formula": "MgCu2", "space_group": "Fd-3m", "property": "relaxed structure and ground state", "method": {"name": "r²SCANh", "program": "dft", "in_general": "The crystal is relaxed with density functional theory in a plane-wave PAW code, using r²SCANh, a hybrid of r²SCAN with a tenth of exact exchange, with spin. DFT starts from a learned potential's guess (PET-MAD or PET-OMat) where that lies near the starting structure, and from the starting structure too where the guess goes far. A few collinear magnetic orders are tried wherever a moment survives, and the relaxation keeps the starting symmetry unless such an order lowers it. All this is at 0 K, for perfectly ordered crystals, without zero-point energy, spin–orbit coupling, a Hubbard U or long-range dispersion forces. Here r²SCAN relaxes each crystal first and searches its magnetic orders. r²SCANh then relaxes it again on a coarser k-mesh, and its energy is corrected to the usual mesh by the change that r²SCAN shows between the two. That leaves an error of about 2 meV per atom in an insulator, and up to 20 in a metal. Where both functionals give a crystal no moments and a gap of over 0.15 eV, and r²SCAN shows that the coarser mesh displaces its structure, that is corrected in the same way."}, "notes": ["r²SCANh began from r²SCAN's result, and ran on a coarser k-mesh. Its energy is corrected to the usual mesh by the change that r²SCAN shows between the two, which in a metal leaves it uncertain by 5 to 20 meV per atom."], "structure": {"origin_choice": 2, "cell": {"a": 6.985}, "sites": [["Mg", "8a", 0.125, 0.125, 0.125], ["Cu", "16d", 0.5, 0.5, 0.5]], "relaxed_in": "r²SCANh", "starting_structure": "a measured one from the Crystallography Open Database", "before_relaxation": {"space_group": "Fd-3m", "origin_choice": 2, "cell": {"a": 7.021}, "sites": [["Mg", "8a", 0.125, 0.125, 0.125], ["Cu", "16d", 0.5, 0.5, 0.5]]}}, "values": {"volume_Å3_per_atom": 14.2, "density_g_per_cm3": 5.9, "formation_energy_eV_per_atom": -0.123, "band_gap_eV": 0.0, "magnetic_order": "none"}, "measured": ["Measured at an unlisted temperature: a = 7.021 Å (Zeitschrift für Metallkunde 43, 396, 1952; COD 1524810). The relaxed volume is 1.5% smaller."], "notes_on_the_results": {"notes": ["Relaxed MgCu₂: space group Fd-3m, 6 atoms in the primitive cell, 14.20 Å³ per atom, 5.90 g/cm³", "Neighbours: Mg has 12 Cu at 2.90 Å and 4 Mg at 3.02 Å. Cu has 6 Cu at 2.47 Å and 6 Mg at 2.90 Å [icosahedron].", "Formation energy: −0.123 eV per atom, from hcp Mg (space group P6_3/mmc) and fcc Cu (space group Fm-3m).", "Magnetism: no moments. No lower state with moments came from a search in r²SCAN.", "r²SCAN had relaxed the crystal to 14.03 Å³ per atom.", "Band gap (r²SCANh): none, so it is a metal."]}, "run_times": {"this_calculation": ["r²SCAN single point, 7 runs (6 atoms): from 2 s (7×7×7 k-mesh, light settings) to 11 s (7×7×7 k-mesh, spin-polarised, light settings) on 4 vCPUs, summing to 44 s.", "r²SCAN relaxation (6 atoms, 432 k-points, 3 steps): 13 s on 4 vCPUs (Intel Xeon Platinum 8488C).", "r²SCANh relaxation (6 atoms, 5×5×5 k-mesh, 4 steps): 82 s on 16 vCPUs (AMD EPYC).", "Together these used 26 vCPU-minutes."]}}